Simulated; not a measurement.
{"formula": "RbBiCrI6", "space_group": "C2", "property": "magnetic ground state among collinear orders", "method": {"name": "r²SCAN+U+rVV10 (U = 1 eV on Cr)", "program": "dft", "known_error": "On oxides and halides with a U in our tests, it told rightly whether a magnet has a net moment or is an antiferromagnet in 158 of 184, missed measured ordered moments by 0.3 μB on average, and gave an order to 10 of 11 that really have none. Its competing phases and elements may have used any of our builds. Put on one zero, their energies agreed within 0.13 meV per atom in nine of ten, but about one magnetic run in fifty ended in another state."}, "notes": ["The moments are spins alone, and a site's is that within a sphere whose radius is about 0.4 of its atom's shortest bond.", "A label such as I2 counts that element's sites, in the structure's order.", "The values with spin–orbit coupling rest on a further run, with no atom moved and the spins started along c. All the others leave it out.", "In our tests on five chlorides and bromides, the gap in r²SCAN with a U was up to 1.5 eV too narrow.", "With a U, an order of the d orbitals can distort a crystal far more than it really does."], "caution": "Some of these results are doubtful; see the notes after them.", "values": {"magnetic_order": "antiferromagnetic", "kind_of_order_is_decided_in_this_method": false, "net_moment_μB_per_formula_unit": 0.0, "site_moments_μB": {"Cr": [3.73, -3.73], "I2": [0.03, -0.03], "I1": [0.03, -0.03]}, "with_spin_orbit": {"sizes_of_spin_moments_μB": {"Cr": 3.73}}, "without_it_on_the_same_k_points": {"sizes_of_spin_moments_μB": {"Cr": 3.73}}, "list_of_orders": [{"order": "the ground state's order (spins opposed in half of the Cr–Cr pairs at 7.63 Å and none at 7.69 Å)", "energy_meV_per_magnetic_atom": -0.4}, {"order": "spins opposed in half of the Cr–Cr pairs at 7.63 Å and all at 7.69 Å", "energy_meV_per_magnetic_atom": -0.3}, {"order": "spins opposed in none of the Cr–Cr pairs at 7.63 Å and all at 7.69 Å", "energy_meV_per_magnetic_atom": -0.2}, {"order": "parallel spins", "energy_meV_per_magnetic_atom": 0}, {"order": "spins opposed in all of the Cr–Cr pairs at 7.63 Å and all at 7.69 Å", "energy_meV_per_magnetic_atom": 0.8}]}, "structure": {"cell": {"a": 7.923, "b": 13.05, "c": 7.69, "beta": 93.29}, "sites": [["Rb", "2a", 0, 0, 0], ["Bi", "2b", 0, 0.3356, 0.5], ["Cr", "2b", 0, 0.6751, 0.5], ["I", "4c", 0.1239, 0.5244, 0.727], ["I", "4c", 0.1747, 0.8221, 0.7049], ["I", "4c", 0.1938, 0.1936, 0.7473]], "relaxed_in": "r²SCAN+U+rVV10 (U = 1 eV on Cr)", "starting_structure": "a calculated one from the Alexandria database"}, "ground_state": {"method": "r²SCAN+U+rVV10", "program": "dft", "energy_above_hull_meV_per_atom": 53}, "notes_on_the_results": {"notes": ["By their coarse meshes of k-points, the list's energies can be several meV off.", "The crystal's relaxation began in space group P312 with 9 atoms in the primitive cell, and didn't keep that symmetry.", "The magnetic order is undecided, since the lowest states are too close to rank with confidence. One of them has a net moment of 4.0 μB per formula unit, and the values are for another. Spins are opposed in half of the Cr–Cr pairs at 7.63 Å and in none at 7.69 Å. The spins form alternating (1 −1 0) layers, 6.8 Å apart. With its spins parallel, the net moment is 4.00 μB per formula unit, which counts the spin outside the spheres too. The spins lie 7.6 Å or more apart and hardly couple, so they would be paramagnetic at all but the lowest temperatures.", "This is the lowest state found from six collinear starts. The list's distances and energies, per Cr, are from rougher runs with fewer k-points, on the structure relaxed from parallel spins. With the full k-points, and relaxed only where that promised a gain, this state lies 0.4 meV per Cr below parallel spins. Relaxing this order promised next to no gain, so its structure is the one to which the parallel start relaxed. The gap depends on the order: in r²SCAN+U+rVV10 and on the same k-points, another state, with a net moment of 4.0 μB per formula unit, has a gap that is 0.13 eV narrower. The list leaves out further states, from +0.9 up.", "The electrons with a U may settle in several states, and this is the lowest that a search found in this cell. The orbitals with a U have less symmetry than the starting structure, and the atoms were free to follow. A run that starts from free atoms' orbitals, with high parallel spins, ends instead in a metal. That lies 14 meV per atom above the lowest state that a search of the orbitals finds, with both on a starting guess that a learned potential had relaxed and DFT hadn't."]}}